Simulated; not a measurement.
{"formula": "Ti2WIn", "space_group": "P4/mmm", "property": "electric field gradients and quadrupole couplings", "method": {"name": "r²SCAN", "program": "dft", "known_error": "In our tests on 74 crystals, 83 quadrupole couplings of various elements lay typically 10% from the measured ones, and within 25% four times in five, though small ones can be far off."}, "notes": ["The gradients are for atoms at rest. Vzz is the tensor's principal value of largest size. A coupling is the size of eQVzz/h, for the isotope's tabulated quadrupole moment Q (Stone, IAEA, INDC(NDS)-0833, 2021).", "Spin–orbit coupling is left out, which can move the gradients at and beside W and In. In our tests it moved some heavy elements' by next to nothing, and Bi's in Bi₂Se₃ by over half.", "We haven't compared a gradient at W with measurement, so the known error doesn't cover it."], "caution": "Some of these results are doubtful; see the notes after them.", "values": {"sites": {"Ti": {"Vzz_1e21_V_per_m2": 0.6, "asymmetry": 0.0, "isotope": "49Ti", "quadrupole_coupling_size_MHz": 3.56, "highest_NQR_line_MHz": 0.762}, "W": {"Vzz_1e21_V_per_m2": 26.9, "asymmetry": 0.0}, "In": {"Vzz_1e21_V_per_m2": -5.57, "asymmetry": 0.0, "Vzz_axis": "along c (towards a neighbouring W)", "isotope": "115In", "quadrupole_coupling_size_MHz": 104, "highest_NQR_line_MHz": 17.3}}}, "structure": {"cell": {"a": 3.292, "c": 6.422}, "sites": [["Ti", "2g", 0, 0, 0.2212], ["W", "1c", 0.5, 0.5, 0], ["In", "1d", 0.5, 0.5, 0.5]], "relaxed_in": "r²SCAN", "starting_structure": "a calculated one from the Open Quantum Materials Database"}, "ground_state": {"method": "r²SCAN", "program": "dft", "energy_above_hull_meV_per_atom": 0, "magnetic_order": "none"}, "notes_on_the_results": {"notes": ["By Löwdin's projections, In's p orbital along the axis of Vzz holds 0.97 electrons, and the two across it 0.86 each on average. These counts move charge from anions to cations, so they compare only between sites with like neighbours, and to about 0.03 electron. In our tests an imbalance of under 0.2 electron followed the gradient poorly.", "At Ti and W, a coarser mesh of k-points may change the gradient by up to a quarter, or by 0.04 × 10²¹ V/m² where it is small."]}, "run_times": {"this_property": ["r²SCAN single point with electric field gradients (4 atoms, 13,824 k-points): 14 s on 16 vCPUs (AMD EPYC).", "r²SCAN single point with electric field gradients (4 atoms, 5,776 k-points): 41 s on 4 vCPUs (AMD EPYC).", "r²SCAN single point (4 atoms, 3,072 k-points): 25 s on 4 vCPUs (AMD EPYC).", "Together these used 8.1 vCPU-minutes."]}}